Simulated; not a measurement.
{"formula": "YAl3C3", "space_group": "P6_3/mmc", "property": "refractive index and optical absorption", "method": {"name": "r²SCAN by independent particles, moved to HSE06's gap, without excitons, local fields, phonons or spin–orbit coupling", "program": "dft", "known_error": "In our tests on 54 crystals with direct gaps over 1.2 eV, it missed the refractive index measured below the gap by 3% on average, while Abbe numbers were about a quarter too high, and absorption near the edge was often only half the measured."}, "notes": ["The remaining notes are on the crystal's structure and ground state.", "In an intermetallic compound, boride, carbide or silicide of a transition metal, the gap in r²SCAN can be too wide as well as too narrow."], "caution": "Some of these results are doubtful; see the notes after them.", "structure": {"cell": {"a": 3.421, "c": 17.275}, "sites": [["Y", "2a", 0, 0, 0], ["Al", "2c", "1/3", "2/3", 0.25], ["Al", "4f", "1/3", "2/3", 0.6342], ["C", "2d", "1/3", "2/3", 0.75], ["C", "4f", "1/3", "2/3", 0.0935]], "relaxed_in": "r²SCAN", "starting_structure": "a calculated one from the Materials Project"}, "values": {"refractive_index_at_long_wavelengths": 3.03, "electronic_permittivity": 9.18, "refractive_index_at_589_nm": 3.73, "refractive_index_at_589_nm_by_polarisation": {"across c": 3.47, "along c": 4.2}, "birefringence_at_long_wavelengths": 0.143, "birefringence_at_589_nm": 0.735, "abbe_number": null, "onset_of_direct_absorption_at_1_per_μm_eV": 1.75, "onset_above_band_gap_eV": 1.15, "onset_of_direct_absorption_at_10_per_μm_eV": 2.1, "direct_absorption_at_589_nm_per_μm": 11, "efficiency_of_an_ideal_solar_cell_0.5_μm_thick_by_direct_absorption_percent": 5.9}, "ground_state": {"method": "r²SCAN", "program": "dft", "energy_above_hull_meV_per_atom": 0, "magnetic_order": "none"}, "notes_on_the_results": {"notes": ["Every transition is moved up by 0.48 eV, which makes the least direct gap 1.71 eV, as in HSE06. The band gap in HSE06 is 0.60 eV, and without phonons nothing is absorbed between the two.", "The transition across r²SCAN's least direct gap, at M, is weak: its Kane energy 2|p|²/m is 0.29 eV, as a mean over polarisations (0.43 across c and 0.00 along c). The first transition at that point whose mean Kane energy is 1 eV or more lies 0.05 eV higher.", "Some polarisation reaches 1 per μm at 1.74 eV, and at 2.04 eV all of them do, a spread of 0.30 eV. By axis, it is first reached at 1.74 eV across c and 2.04 eV along c.", "Up to 9 eV, the mean ε₂, smoothed, has peaks of 7.2 at 3.1 eV, 7.2 at 4.7 eV and 14 at 7.1 eV.", "Light of 589 nm lies above the direct gap, so the index there is the real part of a complex one, which we haven't tested and which can change fast with the wavelength. The mean index doesn't rise from 656 nm to 486, where it is 3.59 and 3.47, so it has no Abbe number.", "Sunlight (AM1.5G) offers 62.2 mA/cm² above the band gap of 0.60 eV, of which a film 500 nm thick on a mirror, with no reflection at its front, absorbs 21.2. With only the radiative loss of a perfect absorber with that gap, a film's efficiency would be 5.9%. That counts only direct absorption. With so indirect a gap a real film also absorbs with a phonon's help, as silicon does, and could be far more efficient.", "The onsets share the error of HSE06's gap. In our tests on 27 semiconductors to which it gave under 1 eV, HSE06 missed the measured gap by 0.2 eV on average."]}, "run_times": {"this_property": ["HSE06 single point (14 atoms, 128 k-points): 22 s on 16 vCPUs (AMD EPYC).", "r²SCAN single point with independent-particle optics, 2 runs (14 atoms, 200 k-points): 6 s (1 k-point for the optics, 29 empty bands) and 94 s (50 empty bands) on 4 vCPUs (AMD EPYC).", "Together these used 13 vCPU-minutes."]}}